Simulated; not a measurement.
{"defect": "a vacancy of O", "passivant": "Cl", "place": "0.2 Å into the amorphous Al₂O₃ from interface 1, the upper (001) face of Si under Al₂O₃", "stack": "Al₂O₃ on Si(001)", "series": ["the passivants of one O vacancy (at O107, a vacancy of O) in a stack of Al₂O₃ on Si(001), by the passivant"], "model": "The clean cell has 255 atoms and is 10.9 × 10.9 Å in the plane. It repeats 17 Å of Si and 15 Å of amorphous Al₂O₃, with no vacuum. The cell is a periodic stack of 17 Å of Si(001), at its own r²SCAN lattice in the plane, and 15 Å of amorphous Al₂O₃, of about 3.2 g/cm³. The channel's two faces have 24 Si–O and 4 Si–H bonds, and 2 Si–Si between their own atoms. The film has just enough oxygen to close every shell. The learned potentials NEP89 and PET-MAD melted the film and cooled it over about 110 ps, with restraints that kept the faces' chosen bonds, the layers and a small dipole, and kept it from crystallising. It was chosen from several such quenches for a clean gap and a weak field in the channel, in r²SCAN. r²SCAN made and undid 12 defects in it, to let it settle, and relaxed its atoms and its period. A real interface has many local structures, and this is only one model. The disorder of so small a cell leaves a built-in field of about 0.7 V/nm in the film, in HSE06, which shifts its levels with depth.", "method": "Plane-wave PAW DFT in our DFT code, with waves that fade out about a cutoff of 510 eV and end at 561, the one k-point (¼, ¼, ¼) and 0.01 eV of Gaussian smearing. The meta-GGA r²SCAN and the screened hybrid HSE06 each relaxed all the atoms, at a fixed lattice. The learned potential PET-MAD, which knows no charge, relaxed 52 starts of the bare defect and 46 with the passivant, and proposed their forms. Rough neutral single points, and then the relaxed states' orbitals, suggested which charges could be stable with the Fermi level between about -1.6 and 2.7 eV on HSE06's scale below. No charge past ±4 was tried, nor past ±2 in a cell that differs from the clean one only by an O atom or an added H. r²SCAN relaxed the likeliest forms, and any that were built by rule, with the charge +2, +1, 0, −1 or −2 when bare and +1, 0 or −1 with the passivant. In each charge that the bare defect or the passivated one held, it also relaxed any new form among the lowest two that another learned potential found from those forms and 32 or more distortions. For the bare and the passivated defect that search had two rounds, whose starts and forms are counted together, repeats included. The second had more and other distortions, and handed up to twice as many forms to r²SCAN. HSE06 relaxed the lowest of them, and further starts. Each charge's lowest state was then solved again with a free spin and a search for lower electronic states. A charge counts only if it stays at the defect, and its periodic images are removed by this study's own solution of Komsa and Pasquarello's model for layered dielectrics. The single points are only of the charges that HSE06 holds. So small a cell can't show a shallow level. A layer's band edges are calculated apart, in the same functional on a k-mesh, and lined up by the potential at its inner atoms. They are the bulk material's, and lack a thin layer's confinement, though a monolayer's are those of the lone sheet. A crystal's have r²SCAN's shift from spin–orbit coupling, which nothing else has, and a glass's lie in the tails of its bands. No energy has vibrations or temperature.", "known_errors": "Against 10 measured activation energies of H₂'s reaction with dangling bonds and of the H's loss, with zero-point terms, HSE06 was 0.35 eV off on average (16% of their size). That missed our marks, but beat predicting no change between like cases. The others' mean misses were: HISS 0.36 eV (17%), r²SCAN 0.39 eV (18%). At the Si and Ge of a channel, its barriers counted from H₂ in the gas were on average 0.33 eV too low (21%), and its energies to free an H atom 0.48 eV too high (18%). Some of the measured barriers count from H₂ dissolved in the oxide, which could move that first error by 0.1 eV (6%) either way. Those are all in Si, SiGe, SiC or SiO₂, and no other material's, passivant's or step's energy was checked. r²SCAN's anharmonic X–H stretches were on average 2.6% from 12 measured ones, some of them on free surfaces. That failed our check, as it did no better between like cases than predicting no change. Against 10 measured levels of dangling bonds at Si and SiC under SiO₂, HSE06 was 0.58 eV off on average (28% of the gap). That failed our check, as it did no better between like cases than predicting no change. On Si its +1/0 levels were on average 0.31 eV too low (28%), and its 0/−1 levels 0.13 eV too high (12%). On SiC those of a C adatom over a second-layer C, which may not be the measured centre, were 2.01 eV too high (62%). Against 46 measured levels of main-group defects in bulk crystals, placed in the middle of such stacks' channels, HSE06 gave a value for 43, and was 0.13 eV off on average (7% of the gap). That missed our marks, but beat predicting no change between like cases. Against 24 measured levels of transition metals placed likewise, HSE06 was 0.18 eV off on average (13% of the gap). That passed our check. Against 9 measured levels in insulators, which are less surely assigned, HSE06 gave a value for 7, and was 0.54 eV off on average (8% of the insulator's calculated gap), mostly too low. That missed our marks, but beat predicting no change between like cases. Against 36 measured valence offsets at insulators, HSE06 was 0.73 eV off on average (36% of their size), mostly too low. That missed our marks, but beat predicting no change between like cases. HSE06's isotropic hyperfine couplings were a median of 22% from 9 measured ones. That missed our marks, but beat predicting no change between like cases. This stack's HSE06 barrier for holes from Si into amorphous Al₂O₃, as a mean over its interfaces, is 0.44 eV (14%) under the median of 4 laboratories' measurements, which span 0.8 eV. This stack's HSE06 barrier for electrons from the valence edge of Si into amorphous Al₂O₃, as a mean over its interfaces, is 0.74 eV (22%) under the median of 2 laboratories' measurements. A 4×4 k-mesh moved r²SCAN's formation energies of seven defects by up to 0.03 eV (about 1%) in a stack on Si that is 12 Å wide, and a Si vacancy's by 0.18 eV (about 5%) in one of 11 Å. The search for forms had one round unless the method says two, and it can miss a lower one, above all in a glass. After one round, a harder search put some charge over 0.1 eV lower in r²SCAN in 18 of 70 random defects, by 0.55 eV on average (19% of those formation energies) and up to 1.3. After two, a third round did so in 8 of 50 others, by 0.47 eV on average (23% of those formation energies) and up to 1.0. A state with fewer than two unpaired electrons had our DFT code's light search for lower electronic states, and its standard one lowered none of 180 such states. In 139 defects, VASP's r²SCAN levels on the same structures differed by 0.02 eV on average (0.8% of the first layer's HSE06 gap). In 73 cases drawn at random, a wider search from another seed found a passivated form over 0.1 eV lower in r²SCAN for 21, by up to 3.44 eV (74% of its binding energy). In 69 cases, VASP's r²SCAN binding energy on the same structures differed by 0.03 eV on average (0.5%).", "notes": ["Bare: No vacancy was annealed. An ionic glass can close up around an ionised one, so charge +2 may reach lower forms, which would raise its levels. In two bulk cells of amorphous IGZO, anneals gained 0.5 to 0.9 eV, though much of that may have been the glass's own ageing.", "Bare: Other charges were tried only in r²SCAN, which gave none that HSE06 took up. This cell can't show a shallow level.", "Bare: The defect may have further levels in its own layer's wider gap, since a charge whose orbital lies in the bands of Si can't be kept on it here.", "With the passivant: The defect may have further levels in its own layer's wider gap, since a charge whose orbital lies in the bands of Si can't be kept on it here.", "With the passivant: At a level outside the gap of Si, one of the two charges would in time give its carrier to those bands. It stays at the defect here, since this thin cell's gap is wider or its own atoms hold it."], "conventions": "Edges, levels and orbitals count from each functional's own valence edge of Si, where that layer comes nearest to the bare defect. A built-in field makes that edge vary with depth, which moves any energy that changes the charge. A binding energy is what it takes to remove the passivant, and a reaction energy is negative where passivation gives energy off. An energy at an edge or at mid-gap has the Fermi level there in Si, and each defect in its lowest held charge. Atoms keep their numbers in the clean stack, added ones follow those, and z runs across the layers. Each near atom is at its periodic image nearest the defect, so a bond may cross the cell's edge. An IAO charge is an atom's charge in our DFT code's intrinsic atomic orbitals.", "band_edges_eV": {"HSE06": {"Si": {"valence": 0.0, "conduction": 1.13}, "amorphous Al₂O₃": {"valence": -2.2, "conduction": 3.24}}, "HISS": {"Si": {"valence": 0.0, "conduction": 1.41}, "amorphous Al₂O₃": {"valence": -2.63, "conduction": 3.87}}, "TASK": {"Si": {"valence": 0.0, "conduction": 1.0}, "amorphous Al₂O₃": {"valence": -1.86, "conduction": 4.25}}, "r²SCAN": {"Si": {"valence": 0.0, "conduction": 0.76}, "amorphous Al₂O₃": {"valence": -1.61, "conduction": 2.77}}, "G₀W₀ from HSE06, in the bulk crystal, on HSE06's scale, with no like correction to the defect's levels": {"known_error": "G₀W₀'s edges aren't shown to be better than the hybrids'. It has no vertex terms or vibrations, its gap of Si is 1.41 eV, or 26% over the 1.12 measured at room temperature, and a start from r²SCAN made seven crystals' gaps 6 to 15% narrower.", "Si": {"valence": -0.55, "conduction": 0.86}}}, "binding_energy_eV": {"against a free Cl atom": {"with both in charge 0": {"HSE06": 0.8, "HISS": 0.72, "r²SCAN": 1.21}, "at the valence edge": {"HSE06": 2.09, "HISS": 2.37, "r²SCAN": 2.16}, "at mid-gap": {"HSE06": 1.52, "HISS": 1.67, "r²SCAN": 1.78}, "at the conduction edge": {"HSE06": 1.15, "HISS": 0.97, "r²SCAN": 1.4}}}, "reaction_energy_at_mid-gap_eV": {"exchanging atoms with Cl₂ molecules": {"HSE06": -0.22, "HISS": -0.46, "r²SCAN": -0.49}, "from HCl, giving off 1/2 H₂": {"HSE06": 0.76, "HISS": 0.56, "r²SCAN": 0.48}}, "effect on the gap of Si": {"bare, it is neutral across the gap; with the passivant, it has a deep level in the gap": ["HSE06", "TASK"], "bare, it is neutral across the gap; with the passivant, it has the charge +1 across the gap, as a fixed charge or an ionised donor": ["HISS", "r²SCAN"]}, "lowest_held_charges_as_the_Fermi_level_rises_through_that_gap": {"bare": {"HSE06": ["0"], "HISS": ["0"], "TASK": ["0"], "r²SCAN": ["0"]}, "passivated": {"HSE06": ["+1", "−1"], "HISS": ["+1"], "TASK": ["+1", "−1"], "r²SCAN": ["+1"]}}, "charge_transition_levels_eV": {"bare": "No deep level was found.", "passivated": {"+1/0, which are never the lowest together in HSE06": {"HSE06": 1.29, "HISS": 1.66, "TASK": 1.17, "r²SCAN": 0.95}, "+1/−1": {"HSE06": 1.03, "HISS": 1.41, "TASK": 0.87, "r²SCAN": 0.76}, "0/−1, which are never the lowest together in HSE06": {"HSE06": 0.77, "HISS": 1.16, "TASK": 0.58, "r²SCAN": 0.57}}}, "agreement_of_the_functionals": {"spread_of_the_binding_energy_at_mid-gap": "0.26 eV, or 17% of HSE06's binding energy", "all_give_the_reaction_with_the_elements_one_sign": true}, "bare_at_mid-gap_in_HSE06": [{"charge": "0", "net_spin_moment_mu_B": 0, "atoms": [{"atom": "Si101", "bonds_angstrom": {"O112": 1.683, "Si90": 2.368, "Si95": 2.393, "Si102": 2.455}, "bond_angles_degrees": [96.6, 105.9, 106.0, 107.5, 118.9, 120.1], "iao_charge": 0.53, "iao_charge_in_the_clean_stack": 1.0}, {"atom": "Si102", "bonds_angstrom": {"O113": 1.68, "Si93": 2.358, "Si94": 2.439, "Si101": 2.455}, "bond_angles_degrees": [97.3, 102.1, 105.0, 108.4, 117.6, 124.9], "iao_charge": 0.52, "iao_charge_in_the_clean_stack": 1.06}, {"atom": "Al202", "bonds_angstrom": {"O245": 1.764, "O183": 1.778, "O112": 1.841, "O113": 1.914, "O234": 1.974}, "iao_charge": 1.3, "iao_charge_in_the_clean_stack": 1.32}, {"atom": "Al132", "bonds_angstrom": {"O164": 1.833, "O236": 1.852, "O186": 1.874, "O198": 1.887, "O178": 1.938}, "iao_charge": 1.31, "iao_charge_in_the_clean_stack": 1.29}, {"atom": "O201", "bonds_angstrom": {"Al254": 1.757, "Al148": 1.86, "Al250": 2.277}, "bond_angles_degrees": [100.6, 117.9, 141.5], "iao_charge": -0.89, "iao_charge_in_the_clean_stack": -0.88}, {"atom": "Al168", "bonds_angstrom": {"O239": 1.727, "O236": 1.777, "O177": 1.784, "O237": 1.803}, "bond_angles_degrees": [100.7, 101.7, 106.6, 107.6, 108.0, 128.9], "iao_charge": 1.31, "iao_charge_in_the_clean_stack": 1.29}, {"atom": "O196", "bonds_angstrom": {"Al169": 1.778, "Al161": 1.904, "Al220": 1.928}, "bond_angles_degrees": [100.5, 112.3, 138.2], "iao_charge": -0.89, "iao_charge_in_the_clean_stack": -0.87}, {"atom": "Al175", "bonds_angstrom": {"O234": 1.799, "O171": 1.816, "O235": 1.817, "O225": 1.822, "O156": 2.27}, "iao_charge": 1.33, "iao_charge_in_the_clean_stack": 1.31}], "distances_across_the_defect_angstrom": {"Si101–Si102": 2.46, "Si101–Al202": 2.94, "Si102–Al202": 2.95}, "new_bonds_angstrom": {"Si101–Si102": 2.46, "O113–Al202": 1.91, "Al161–O233": 1.98, "O166–Al174": 2.22, "O183–Al199": 1.98}, "broken_bonds_angstrom": {"Al132–O201": 2.48, "Al168–O196": 2.7, "Al175–O251": 2.65}, "largest_move_of_a_host_atom_angstrom": {"within 5 Å": 0.9, "beyond": 0.38}, "included_correction_for_periodic_images_eV": 0.0}], "passivated_in_HSE06": [{"charge": "+1", "net_spin_moment_mu_B": 0, "atoms": [{"atom": "Cl256", "bonds_angstrom": {"Si102": 2.168, "Al202": 2.405}, "bond_angles_degrees": [123.6], "iao_charge": -0.18}, {"atom": "O109", "bonds_angstrom": {"Si98": 1.616, "Al127": 1.755}, "bond_angles_degrees": [126.9], "iao_charge": -0.91, "iao_charge_in_the_clean_stack": -0.86}, {"atom": "Al153", "bonds_angstrom": {"O113": 1.76, "O239": 1.776, "O205": 1.806, "O110": 1.833}, "bond_angles_degrees": [84.6, 97.8, 102.4, 108.3, 126.2, 141.5], "iao_charge": 1.39, "iao_charge_in_the_clean_stack": 1.35}, {"atom": "O113", "bonds_angstrom": {"Si102": 1.6, "Al153": 1.76}, "bond_angles_degrees": [153.5], "iao_charge": -0.88, "iao_charge_in_the_clean_stack": -0.89}, {"atom": "Al161", "bonds_angstrom": {"O183": 1.794, "O242": 1.809, "O144": 1.848, "O196": 1.906, "O233": 2.053}, "iao_charge": 1.33, "iao_charge_in_the_clean_stack": 1.32}, {"atom": "Al130", "bonds_angstrom": {"O146": 1.811, "O204": 1.823, "O242": 1.868, "O141": 1.919, "O177": 1.953}, "iao_charge": 1.3, "iao_charge_in_the_clean_stack": 1.28}, {"atom": "O251", "bonds_angstrom": {"Al143": 1.74, "Al170": 1.832, "Al175": 1.919}, "bond_angles_degrees": [91.0, 108.8, 132.4], "iao_charge": -0.89, "iao_charge_in_the_clean_stack": -0.88}, {"atom": "Al132", "bonds_angstrom": {"O236": 1.816, "O178": 1.87, "O164": 1.874, "O201": 1.888, "O198": 1.937}, "iao_charge": 1.31, "iao_charge_in_the_clean_stack": 1.29}], "new_bonds_angstrom": {"Si101–O111": 1.82, "Si102–Cl256": 2.17, "O113–Al153": 1.76, "Al158–O239": 2.1, "Al161–O233": 2.05, "Al168–O186": 1.97, "Al202–Cl256": 2.4}, "broken_bonds_angstrom": {"O109–Al153": 3.42, "O113–Al161": 3.13, "Al130–O251": 2.46, "Al132–O186": 2.53, "Al153–O238": 3.0, "O156–Al175": 2.46, "Al168–O196": 2.45}, "largest_move_of_a_host_atom_angstrom": {"within 5 Å": 1.39, "beyond": 0.57}, "included_correction_for_periodic_images_eV": 0.0, "near_atoms_angstrom": {"Cl256": [0.09, 0.58, 0.02], "Al202": [0.08, -0.43, 2.2], "O112": [-1.69, -0.98, 1.42], "Si101": [-1.92, -1.55, -0.18], "Si102": [1.7, 1.83, -0.72], "Si95": [-0.06, -2.46, -1.63], "O245": [1.84, -0.64, 2.24], "O183": [-0.35, 1.1, 2.94], "Si90": [-2.72, 0.1, -1.86], "O113": [2.42, 2.37, 0.61], "Si94": [2.84, 0.39, -2.15], "Si86": [1.33, -1.1, -3.16], "O234": [0.09, -2.05, 3.02], "Si93": [0.21, 3.09, -2.03], "Si85": [-1.26, 1.57, -3.17], "O115": [1.76, -3.35, 0.99], "Al161": [0.49, 2.69, 3.04], "O109": [-4.31, 0.81, 0.78], "O233": [-1.32, 3.54, 2.56], "O196": [2.08, 1.86, 3.68], "Si98": [-4.58, 1.0, -0.8], "O205": [4.26, 0.97, 2.14], "Al153": [3.81, 2.64, 1.65], "Al175": [-0.93, -3.4, 3.65], "O144": [1.09, 4.35, 2.5], "Al127": [-5.23, -0.19, 1.89], "O242": [0.04, 2.88, 4.79], "Al170": [-0.54, 5.09, 2.52], "O164": [3.8, -0.22, 4.63], "O110": [4.49, 4.11, 0.78], "O239": [3.86, 3.68, 3.09], "O251": [-0.82, -5.23, 4.24], "O177": [2.25, 4.39, 4.95], "O236": [3.25, 1.94, 6.04], "Al130": [0.51, 4.35, 5.85], "Al132": [4.36, 0.52, 6.25], "O178": [-4.76, -0.03, 5.98], "O204": [1.18, 3.1, 7.0], "Al143": [-2.1, 5.36, 5.38], "O201": [3.87, -1.21, 6.84], "O141": [-1.27, 4.4, 6.57], "O146": [0.84, -4.91, 6.56], "O198": [5.07, 0.88, 8.02]}}, {"charge": "0", "net_spin_moment_mu_B": 1, "atoms": [{"atom": "Cl256", "bonds_angstrom": {"Al202": 2.186}, "iao_charge": -0.27}, {"atom": "Si102", "bonds_angstrom": {"O113": 1.601, "Si93": 2.354, "Si94": 2.426}, "bond_angles_degrees": [98.8, 119.1, 129.8], "iao_charge": 0.6, "iao_charge_in_the_clean_stack": 1.06}, {"atom": "O112", "bonds_angstrom": {"Si101": 1.651, "Al199": 1.808}, "bond_angles_degrees": [170.6], "iao_charge": -0.89, "iao_charge_in_the_clean_stack": -0.85}, {"atom": "Al202", "bonds_angstrom": {"O183": 1.719, "O245": 1.743, "O234": 1.81, "Cl256": 2.186}, "bond_angles_degrees": [87.1, 105.9, 107.7, 116.3, 118.6, 119.4], "iao_charge": 1.22, "iao_charge_in_the_clean_stack": 1.32}, {"atom": "Al130", "bonds_angstrom": {"O146": 1.828, "O204": 1.844, "O242": 1.848, "O141": 1.911, "O177": 2.007}, "iao_charge": 1.3, "iao_charge_in_the_clean_stack": 1.28}, {"atom": "O251", "bonds_angstrom": {"Al143": 1.743, "Al175": 1.93, "Al170": 1.932}, "bond_angles_degrees": [88.3, 107.9, 130.4], "iao_charge": -0.88, "iao_charge_in_the_clean_stack": -0.88}], "new_bonds_angstrom": {"Si101–O111": 1.83, "O106–Al170": 2.25, "Al137–O216": 2.17, "Al202–Cl256": 2.19}, "broken_bonds_angstrom": {"O112–Al202": 2.8, "Al130–O251": 2.38}, "largest_move_of_a_host_atom_angstrom": {"within 5 Å": 1.28, "beyond": 0.44}, "hirshfeld_spins": {"Si102": 0.42, "Si94": 0.08, "Si93": 0.07, "O113": 0.07}, "hyperfine_couplings_MHz": [{"atom": "Si102", "isotope": "Si-29", "isotropic": -360.1, "principal_values": [-451.3, -316.1, -313.0]}, {"atom": "Si94", "isotope": "Si-29", "isotropic": -105.4, "principal_values": [-119.1, -101.0, -96.2]}, {"atom": "O113", "isotope": "O-17", "isotropic": -32.7, "principal_values": [-55.6, -21.6, -20.8]}, {"atom": "Si93", "isotope": "Si-29", "isotropic": -42.4, "principal_values": [-52.2, -38.9, -36.0]}], "localised_orbitals": [{"eV": 0.23, "spin": "up", "filling": 1.0, "share_on_the_near_atoms": 0.71, "largest_shares": {"Si102": 0.37, "Si94": 0.08, "O113": 0.07, "Si93": 0.06}}], "included_correction_for_periodic_images_eV": 0.0}, {"charge": "−1", "net_spin_moment_mu_B": 0, "atoms": [{"atom": "Cl256", "bonds_angstrom": {"Al202": 2.13}, "iao_charge": -0.26}, {"atom": "O112", "bonds_angstrom": {"Si101": 1.646, "Al199": 1.848, "Al137": 2.118}, "bond_angles_degrees": [88.1, 100.5, 169.1], "iao_charge": -0.87, "iao_charge_in_the_clean_stack": -0.85}, {"atom": "Al202", "bonds_angstrom": {"O183": 1.714, "O245": 1.738, "O113": 1.791, "Cl256": 2.13}, "bond_angles_degrees": [93.4, 95.5, 109.9, 116.2, 117.7, 117.9], "iao_charge": 1.21, "iao_charge_in_the_clean_stack": 1.32}, {"atom": "Al130", "bonds_angstrom": {"O146": 1.811, "O242": 1.829, "O204": 1.86, "O141": 1.91, "O177": 2.026}, "iao_charge": 1.3, "iao_charge_in_the_clean_stack": 1.28}, {"atom": "O251", "bonds_angstrom": {"Al143": 1.745, "Al175": 1.912, "Al170": 2.032}, "bond_angles_degrees": [86.3, 104.5, 131.1], "iao_charge": -0.87, "iao_charge_in_the_clean_stack": -0.88}, {"atom": "O234", "bonds_angstrom": {"Al175": 1.879, "Al249": 1.954, "Al199": 2.043}, "bond_angles_degrees": [85.7, 104.1, 159.8], "iao_charge": -0.87, "iao_charge_in_the_clean_stack": -0.9}], "new_bonds_angstrom": {"Si101–O111": 1.79, "O106–Al170": 2.07, "O112–Al137": 2.12, "O113–Al202": 1.79, "Al137–O216": 2.09, "Al161–O233": 2.01, "O166–Al174": 2.2, "Al199–O234": 2.04, "Al202–Cl256": 2.13}, "broken_bonds_angstrom": {"O112–Al202": 3.56, "Al130–O251": 2.33, "Al202–O234": 2.82}, "largest_move_of_a_host_atom_angstrom": {"within 5 Å": 1.41, "beyond": 0.57}, "localised_orbitals": [{"eV": 0.23, "spin": "both", "filling": 1.0, "share_on_the_near_atoms": 0.65, "largest_shares": {"Si102": 0.36, "Si94": 0.08, "Si93": 0.08}}], "included_correction_for_periodic_images_eV": 0.01}], "higher_forms_with_the_passivant": {"charge +1": {"r²SCAN": [{"eV_higher": 0.05, "net_spin_moment_mu_B": 0, "new_bonds_angstrom": {"Si101–O111": 1.8, "Si102–Cl256": 2.18, "Al168–O186": 2.08, "Al202–Cl256": 2.32}, "broken_bonds_angstrom": {"Al132–O186": 2.47}}, {"eV_higher": 0.67, "net_spin_moment_mu_B": 0, "new_bonds_angstrom": {"Si94–O113": 1.67, "Si101–O111": 1.8, "Si102–Cl256": 2.26, "Al202–Cl256": 2.29}, "broken_bonds_angstrom": {"Si94–Si102": 3.11, "O113–Al161": 4.24, "Al130–O251": 2.4}}]}, "charge 0": {"HSE06": [{"eV_higher": 0.09, "net_spin_moment_mu_B": 1, "new_bonds_angstrom": {"Si101–O111": 1.78, "O106–Al170": 2.15, "O112–Al137": 2.16, "O113–Al202": 1.83, "Al137–O216": 2.09, "Al161–O233": 2.03, "O166–Al174": 2.25, "Al199–O234": 2.04, "Al202–Cl256": 2.15}, "broken_bonds_angstrom": {"O112–Al202": 3.5, "Al130–O251": 2.39, "Al132–O201": 2.41, "Al202–O234": 2.67}}], "r²SCAN": [{"eV_higher": 0.13, "net_spin_moment_mu_B": 1, "new_bonds_angstrom": {"Si101–O111": 1.79, "O106–Al170": 2.11, "O112–Al137": 2.14, "O113–Al202": 1.84, "Al137–O216": 2.09, "Al161–O233": 2.03, "O166–Al174": 2.26, "Al199–O234": 2.03, "Al202–Cl256": 2.14}, "broken_bonds_angstrom": {"O112–Al202": 3.49, "Al130–O251": 2.35, "Al132–O201": 2.46, "Al202–O234": 2.62}}, {"eV_higher": 0.18, "net_spin_moment_mu_B": 1, "new_bonds_angstrom": {"Si102–Cl256": 2.17, "Al202–Cl256": 2.34}, "broken_bonds_angstrom": {"Al132–O186": 2.4}}]}, "charge −1": {"r²SCAN": [{"eV_higher": 0.28, "net_spin_moment_mu_B": 0, "new_bonds_angstrom": {"Si101–O111": 1.84, "O106–Al170": 2.07, "O112–Al137": 2.22, "Al137–O216": 2.12, "Al202–Cl256": 2.16}, "broken_bonds_angstrom": {"O112–Al202": 3.01}}, {"eV_higher": 0.64, "net_spin_moment_mu_B": 0, "new_bonds_angstrom": {"Si102–Cl256": 2.13, "Al202–Cl256": 2.33}}]}}, "run_times": ["r²SCAN relaxation in our DFT code, 13 runs (254 to 255 atoms): 63 to 244 s each on 16 vCPUs (AMD EPYC, AMD EPYC 9755, Intel Xeon).", "search of the defect's forms with the learned potential PET-MAD, 4 runs (254 to 255 atoms): 295 to 388 s each on 16 vCPUs (AMD EPYC, Intel Xeon).", "r²SCAN single point with a search for lower states in our DFT code, 2 runs (254 to 255 atoms): 123 to 296 s each on 16 vCPUs (AMD EPYC).", "r²SCAN rough single points on the proposed forms in our DFT code, 6 runs (254 to 255 atoms): 35 to 277 s each on 16 vCPUs (AMD EPYC, Intel Xeon).", "relaxations with a learned potential, and not DFT, 8 runs (254 to 255 atoms): 8 to 16 s each on one shared H100.", "HSE06 relaxation in our DFT code, 2 runs (254 to 255 atoms): 289 to 340 s each on 16 vCPUs (AMD EPYC).", "HSE06 single point with a search for lower states in our DFT code (255 atoms): 433 s on 32 vCPUs (AMD EPYC).", "HSE06 single point with a search for lower states in our DFT code, 4 runs (254 to 255 atoms): 33 to 44 s each on one H100.", "HISS single point with a search for lower states in our DFT code, 2 runs (254 to 255 atoms): 512 to 1,202 s each on 32 vCPUs (AMD EPYC, AMD EPYC 9755).", "TASK single point with a search for lower states in our DFT code, 2 runs (254 to 255 atoms): 87 to 275 s each on 16 vCPUs (AMD EPYC, AMD EPYC 9755).", "r²SCAN relaxation in our DFT code, 16 runs (255 atoms): 12 to 23 s each on one H100.", "r²SCAN single point with a search for lower states in our DFT code, 3 runs (255 atoms): 11 to 14 s each on one H100.", "HSE06 relaxation in our DFT code, 6 runs (255 atoms): 15 to 30 s each on one H100.", "HISS single point with a search for lower states in our DFT code, 3 runs (255 atoms): 49 to 59 s each on one H100.", "TASK single point with a search for lower states in our DFT code, 3 runs (255 atoms): 11 to 13 s each on one H100."]}